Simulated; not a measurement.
{"series": "Ions by the loss of F from RuH₃₋ₙFₙ, in the gas", "what_changes": "the number of H ligands that F replaces, n", "about": "These values are gathered from the members' own records, and the series may have further members that aren't given here. A pair of members is compared in the methods that have both. The methods disagree on it if two put it in opposite orders, each by more than any stated margin, and it's otherwise too close to tell if one is within that margin. Signs are counted likewise. A percentage is null where the mean size is within the margin. Agreement between methods doesn't show that they're right.", "quantities": [{"quantity": "the threshold at 0 K of dissociative attachment, with the electron on what is lost, in eV", "methods_and_checks": ["A threshold is the least energy that an electron has to bring for the parts at rest, with no barrier or resonance calculated, and a negative one means that the step gives out energy. Single points in PySCF, in a triple-zeta basis with diffuse functions (quadruple zeta for CCSD(T)), on ωB97X-D3(BJ) structures, with a shared spin–orbit shift and, unless the value is vertical, zero-point energy. A member may never have been made. Each ion has the lowest form that any start reached. Other isomers weren't searched for, and may lie lower. Thresholds of attachment aren't checked against measurements."], "members": [{"member": "e⁻ + RuH2F → RuH2 + F⁻", "note": "The methods disagree on the spin of RuH2F: in CCSD(T) the quartet, at the anion's structure, is 0.06 eV below the relaxed doublet that is given, in electronic energy. One start of RuH2F rearranged or fell apart, and ended 0.3 eV lower in the search's def2-SVP. The values are for the intact form.", "ωB97M-V": 0.86, "PBE0-D3(BJ)": 0.84, "r²SCAN-D4": 1.07, "B2GP-PLYP-D3(BJ)": 0.75, "CCSD(T)": 0.82}, {"member": "e⁻ + RuHF2 → RuHF + F⁻", "note": "The triplet of RuHF lies too close to its quintet to be sure of its spin.", "ωB97M-V": 1.46, "PBE0-D3(BJ)": 1.53, "r²SCAN-D4": 1.77, "B2GP-PLYP-D3(BJ)": 1.42, "CCSD(T)": 1.44}, {"member": "e⁻ + RuF3 → RuF2 + F⁻", "ωB97M-V": -0.14, "PBE0-D3(BJ)": -0.05, "r²SCAN-D4": 0.2, "B2GP-PLYP-D3(BJ)": -0.25, "CCSD(T)": -0.24}], "agreement": {"margin": 0.05, "all methods": {"on_each_member's_sign": {"agree": 2, "disagree": 1}, "on_each_pair's_order": {"agree": 3, "disagree": 0}}, "PBE0-D3(BJ) against ωB97M-V": {"on_each_member's_sign": {"agree": 2, "disagree": 0, "too_close_to_tell": 1}, "on_each_pair's_order": {"agree": 3, "disagree": 0}, "mean_difference": 0.0467, "mean_absolute_difference_as_percent_of_the_mean_size": 7.3, "mean_absolute_difference_in_changes_between_members_as_percent_of_their_mean_size": 6.9}, "r²SCAN-D4 against ωB97M-V": {"on_each_member's_sign": {"agree": 2, "disagree": 1}, "on_each_pair's_order": {"agree": 3, "disagree": 0}, "mean_difference": 0.287, "mean_absolute_difference_as_percent_of_the_mean_size": 35.0, "mean_absolute_difference_in_changes_between_members_as_percent_of_their_mean_size": 8.1}, "B2GP-PLYP-D3(BJ) against ωB97M-V": {"on_each_member's_sign": {"agree": 3, "disagree": 0}, "on_each_pair's_order": {"agree": 3, "disagree": 0}, "mean_difference": -0.0867, "mean_absolute_difference_as_percent_of_the_mean_size": 10.6, "mean_absolute_difference_in_changes_between_members_as_percent_of_their_mean_size": 4.4}, "CCSD(T) against ωB97M-V": {"on_each_member's_sign": {"agree": 3, "disagree": 0}, "on_each_pair's_order": {"agree": 3, "disagree": 0}, "mean_difference": -0.0533, "mean_absolute_difference_as_percent_of_the_mean_size": 6.5, "mean_absolute_difference_in_changes_between_members_as_percent_of_their_mean_size": 5.0}}}, {"quantity": "the threshold at 0 K of dissociative ionisation, in eV", "methods_and_checks": ["A threshold is the least energy that an electron has to bring for the parts at rest, with no barrier or resonance calculated, and a negative one means that the step gives out energy. Single points in PySCF, in a triple-zeta basis with diffuse functions (quadruple zeta for CCSD(T)), on ωB97X-D3(BJ) structures, with a shared spin–orbit shift and, unless the value is vertical, zero-point energy. A member may never have been made. Each ion has the lowest form that any start reached. Other isomers weren't searched for, and may lie lower. The check that follows covers only the members that are marked as within it. On 16 measured thresholds of dissociative ionisation (of halomethanes, three hydrides and three carbonyls), ωB97M-V is off by a mean of 0.25 eV (2.1%), which passes the limit of 3% that was set beforehand, as do its trends."], "members": [{"member": "e⁻ + RuH2F → RuH2⁺ (rearranged) + F + 2 e⁻", "note": "The methods disagree on the spin of RuH2F: in CCSD(T) the quartet, at the anion's structure, is 0.06 eV below the relaxed doublet that is given, in electronic energy. RuH2⁺ has 1 new H–H contact at a bonding distance (0.82 Å). So this value isn't comparable with an intact ion's. One start of RuH2F rearranged or fell apart, and ended 0.3 eV lower in the search's def2-SVP. The values are for the intact form.", "ωB97M-V": 11.51, "PBE0-D3(BJ)": 11.51, "r²SCAN-D4": 12.04, "B2GP-PLYP-D3(BJ)": 11.45, "CCSD(T)": 11.58}, {"member": "e⁻ + RuHF2 → RuHF⁺ + F + 2 e⁻", "ωB97M-V": 13.69, "PBE0-D3(BJ)": 13.66, "r²SCAN-D4": 13.88, "B2GP-PLYP-D3(BJ)": 13.72, "CCSD(T)": 13.77}, {"member": "e⁻ + RuF3 → RuF2⁺ + F + 2 e⁻", "ωB97M-V": 13.48, "PBE0-D3(BJ)": 13.48, "r²SCAN-D4": 13.7, "B2GP-PLYP-D3(BJ)": 13.51, "CCSD(T)": 13.6}], "agreement": {"margin": 0.05, "all methods": {"on_each_member's_sign": {"agree": 3, "disagree": 0}, "on_each_pair's_order": {"agree": 3, "disagree": 0}}, "PBE0-D3(BJ) against ωB97M-V": {"on_each_member's_sign": {"agree": 3, "disagree": 0}, "on_each_pair's_order": {"agree": 3, "disagree": 0}, "mean_difference": -0.01, "mean_absolute_difference_as_percent_of_the_mean_size": 0.1, "mean_absolute_difference_in_changes_between_members_as_percent_of_their_mean_size": 1.4}, "r²SCAN-D4 against ωB97M-V": {"on_each_member's_sign": {"agree": 3, "disagree": 0}, "on_each_pair's_order": {"agree": 3, "disagree": 0}, "mean_difference": 0.313, "mean_absolute_difference_as_percent_of_the_mean_size": 2.4, "mean_absolute_difference_in_changes_between_members_as_percent_of_their_mean_size": 15.6}, "B2GP-PLYP-D3(BJ) against ωB97M-V": {"on_each_member's_sign": {"agree": 3, "disagree": 0}, "on_each_pair's_order": {"agree": 3, "disagree": 0}, "mean_difference": 0.0, "mean_absolute_difference_as_percent_of_the_mean_size": 0.3, "mean_absolute_difference_in_changes_between_members_as_percent_of_their_mean_size": 4.1}, "CCSD(T) against ωB97M-V": {"on_each_member's_sign": {"agree": 3, "disagree": 0}, "on_each_pair's_order": {"agree": 3, "disagree": 0}, "mean_difference": 0.09, "mean_absolute_difference_as_percent_of_the_mean_size": 0.7, "mean_absolute_difference_in_changes_between_members_as_percent_of_their_mean_size": 2.3}}}, {"quantity": "the threshold at 0 K of dissociative attachment, with the electron on what remains, in eV", "methods_and_checks": ["A threshold is the least energy that an electron has to bring for the parts at rest, with no barrier or resonance calculated, and a negative one means that the step gives out energy. Single points in PySCF, in a triple-zeta basis with diffuse functions (quadruple zeta for CCSD(T)), on ωB97X-D3(BJ) structures, with a shared spin–orbit shift and, unless the value is vertical, zero-point energy. A member may never have been made. Each ion has the lowest form that any start reached. Other isomers weren't searched for, and may lie lower. Thresholds of attachment aren't checked against measurements."], "members": [{"member": "e⁻ + RuH2F → RuH2⁻ + F", "note": "The methods disagree on the spin of RuH2F: in CCSD(T) the quartet, at the anion's structure, is 0.06 eV below the relaxed doublet that is given, in electronic energy. One start of RuH2F rearranged or fell apart, and ended 0.3 eV lower in the search's def2-SVP. The values are for the intact form.", "ωB97M-V": 3.14, "PBE0-D3(BJ)": 3.19, "r²SCAN-D4": 3.5, "B2GP-PLYP-D3(BJ)": 3.12, "CCSD(T)": 3.1}, {"member": "e⁻ + RuHF2 → RuHF⁻ + F", "ωB97M-V": 2.83, "PBE0-D3(BJ)": 3.0, "r²SCAN-D4": 3.28, "B2GP-PLYP-D3(BJ)": 2.85, "CCSD(T)": 2.88}, {"member": "e⁻ + RuF3 → RuF2⁻ + F", "ωB97M-V": 1.18, "PBE0-D3(BJ)": 1.34, "r²SCAN-D4": 1.61, "B2GP-PLYP-D3(BJ)": 1.11, "CCSD(T)": 1.1}], "agreement": {"margin": 0.05, "all methods": {"on_each_member's_sign": {"agree": 3, "disagree": 0}, "on_each_pair's_order": {"agree": 3, "disagree": 0}}, "PBE0-D3(BJ) against ωB97M-V": {"on_each_member's_sign": {"agree": 3, "disagree": 0}, "on_each_pair's_order": {"agree": 3, "disagree": 0}, "mean_difference": 0.127, "mean_absolute_difference_as_percent_of_the_mean_size": 5.3, "mean_absolute_difference_in_changes_between_members_as_percent_of_their_mean_size": 6.1}, "r²SCAN-D4 against ωB97M-V": {"on_each_member's_sign": {"agree": 3, "disagree": 0}, "on_each_pair's_order": {"agree": 3, "disagree": 0}, "mean_difference": 0.413, "mean_absolute_difference_as_percent_of_the_mean_size": 17.3, "mean_absolute_difference_in_changes_between_members_as_percent_of_their_mean_size": 4.6}, "B2GP-PLYP-D3(BJ) against ωB97M-V": {"on_each_member's_sign": {"agree": 3, "disagree": 0}, "on_each_pair's_order": {"agree": 3, "disagree": 0}, "mean_difference": -0.0233, "mean_absolute_difference_as_percent_of_the_mean_size": 1.5, "mean_absolute_difference_in_changes_between_members_as_percent_of_their_mean_size": 4.6}, "CCSD(T) against ωB97M-V": {"on_each_member's_sign": {"agree": 3, "disagree": 0}, "on_each_pair's_order": {"agree": 3, "disagree": 0}, "mean_difference": -0.0233, "mean_absolute_difference_as_percent_of_the_mean_size": 2.4, "mean_absolute_difference_in_changes_between_members_as_percent_of_their_mean_size": 6.6}}}]}